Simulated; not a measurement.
{"formula": "SrYAgCl6", "space_group": "P-31c", "property": "spin–orbit splittings at the band edges", "method": {"name": "r²SCAN with spin–orbit coupling", "program": "dft", "known_error": "In our tests on 11 semiconductors with no atom heavier than tellurium, r²SCAN's split-off energies were typically 5% under the measured ones (in Carrier and Wei, arXiv:cond-mat/0403409), while its gaps are usually too narrow, and its spin splittings have had only one test against measurement (Sakano et al., arXiv:1205.3005)."}, "notes": ["The bands, and so the gap, were made self-consistent with spin–orbit coupling, with no atom moved.", "The crystal has an inversion, which with time reversal keeps every level twofold, so no band's spins are split.", "Coordinates of k are in the reciprocal axes of the conventional cell.", "The remaining notes are on the crystal's structure and ground state.", "r²SCAN+rVV10 puts Cu's and Ag's filled d levels too high, so such a compound's gap is typically 1 to 2 eV too narrow, and can close."], "values": {"r²SCAN_gap_without_the_coupling_eV": 4.3, "r²SCAN_gap_with_the_coupling_eV": 4.26, "valence_top_at": "near k = (0.33, 0.33, 0.46)", "conduction_bottom_at": "M", "valence_spin_splitting_meV": 0, "valence_spin_splitting_coefficient_α_eV_Å": 0, "conduction_spin_splitting_meV": 0, "conduction_spin_splitting_coefficient_α_eV_Å": 0}, "structure": {"cell": {"a": 6.811, "c": 12.606}, "sites": [["Ag", "2c", "1/3", "2/3", 0.25], ["Sr", "2b", 0, 0, 0], ["Y", "2d", "2/3", "1/3", 0.25], ["Cl", "12i", 0.0112, 0.3559, 0.6291]], "relaxed_in": "r²SCAN+rVV10", "starting_structure": "a calculated one from the Alexandria database"}, "ground_state": {"method": "r²SCAN+rVV10", "program": "dft", "energy_above_hull_meV_per_atom": 35, "magnetic_order": "none"}, "notes_on_the_results": {"notes": ["Without the coupling, neither edge is a threefold level that lies clear of the other bands, so no split-off energy is given."]}, "run_times": {"this_property": ["r²SCAN single point, 2 runs (18 atoms): 16 s (32 k-points) and 26 s (75 k-points) on 4 vCPUs (Intel Xeon).", "r²SCAN single point with band energies, 2 runs (18 atoms, 32 k-points): 12 s (bands at 25 k-points) and 28 s (bands at 20 k-points) on 16 vCPUs (Intel Xeon).", "r²SCAN+SOC single point with band energies (18 atoms, 32 k-points, with a search for the band edges over many further k-points): 28 s on 16 vCPUs (Intel Xeon).", "Together these used 21 vCPU-minutes."]}}